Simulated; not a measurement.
{"molecule": "Mn(MeCp)(CO)3", "what": "The cross section and rate for the ionisation of tricarbonyl(methylcyclopentadienyl)manganese by electrons, with its polarisability, in the gas", "formula": "C9H7MnO3", "ligands": {"MeCp": "methylcyclopentadienyl", "CO": "carbonyl"}, "about": "Each species is calculated as one molecule in vacuum, in its lowest form found. Molecules are chosen to fill series, and some have never been made.", "series": ["The ions of Mn(CO)3X, in the gas", "The ions of Mn(MeCp)(CO)ₙ, in the gas"], "method": {"structure": "The lowest form found of the neutral, a singlet, from starts that the learned potential OrbMol-v2 proposed. It was relaxed in ωB97X-D3(BJ), in PySCF.", "cross_section": "The binary-encounter-Bethe (BEB) model of Kim and Rudd (Phys. Rev. A 50, 3954), a formula with no fitted constant, on the binding and kinetic energies of Hartree–Fock orbitals from PySCF 2.15.1. Those are in def2-TZVP. The level with the largest share (66%) of the orbital that ωB97X-D3(BJ)'s ion lacks is moved to ωB97M-V's vertical ionisation energy, as is any that lies above that, and the others keep Hartree–Fock's energies, which are often too deep. The rates depend strongly on those levels, so they're rougher than the peak. It's the total over all the ions that a collision gives, but leaves out excitation followed by autoionisation. Orbitals of like energies are listed together. Atoms beyond Ne have that basis uncontracted, and SBKJC core potentials, after Huo and Kim (Chem. Phys. Lett. 319, 576). Ionisation from those cores is left out.", "on_G₀W₀'s_levels": "The same sum, on ωB97X-D3(BJ)'s orbitals in that basis, with their binding energies from PySCF's G₀W₀ (density-fitted, by analytic continuation), and with no level moved. Each estimates a band of the photoelectron spectrum, without spin–orbit coupling, though beyond about 20 eV a real band often breaks up into satellites. Levels that DFT puts deeper than 40 eV only keep DFT's energies, and are marked so. A level's make-up is Löwdin's, in the free atoms' orbitals.", "dipole_and_polarisability": "ωB97M-V without its VV10 term, in PySCF, with all electrons in x2c-TZVPPall and diffuse functions. The polarisability is the electronic part alone, from the dipole in small static fields."}, "checks_against_measurements": ["On 1 measured peak cross section of a transition metal's compound, BEB on Hartree–Fock's levels is off by 0.30 Å² (2.0%), but that is too few to judge. BEB on G₀W₀'s levels is off by 9.7%.", "The rates, and the cross sections away from the peak, aren't checked.", "On 23 measured first photoelectron bands of transition metals' compounds (mostly closed shells), G₀W₀ is off by a mean of 0.25 eV (2.6%) and at most 0.7 eV, which passes the limit of 5% that was set beforehand. Their deeper levels aren't checked.", "On 16 measured polarisabilities (of hydrides, halides, three metallocenes and OsO4), ωB97M-V is off by a mean of 0.31 Å³ (3.6%), which passes the limit of 6% that was set beforehand, as do its trends. It had no case like this one, so this counts as unchecked."], "doubts": ["Some of these results are doubtful; see the notes after them."], "vertical_ionisation_energy_eV": {"ωB97M-V": 7.72, "PBE0-D3(BJ)": 7.81, "r²SCAN-D4": 7.97, "B2GP-PLYP-D3(BJ)": 8.64}, "Hartree–Fock_orbitals_[binding_eV,kinetic_eV,electrons]": [[9.2, 50.2, 4], [10.6, 106.3, 4, "moved to the ionisation energy"], [11.4, 130.5, 2], [13.9, 35.4, 4], [14.4, 39.2, 2], [15.2, 36.2, 4], [15.8, 32.8, 2], [16.0, 29.1, 2], [16.3, 57.2, 4], [17.1, 53.5, 6], [17.5, 50.5, 6], [18.8, 48.9, 2], [18.9, 34.8, 2], [20.0, 34.2, 2], [20.6, 36.2, 2], [21.6, 70.3, 4], [22.4, 60.1, 2], [24.9, 39.3, 2], [26.4, 41.1, 2], [28.0, 38.3, 2], [32.4, 38.5, 2], [40.7, 77.2, 6], [67.3, 93.1, 6], [105.0, 51.0, 2], [307.1, 436.0, 18], [561.8, 794.4, 6]], "BEB_cross_section_Å²": {"8 eV": 0.052, "10 eV": 0.662, "12 eV": 1.57, "15 eV": 2.97, "20 eV": 6.81, "30 eV": 14.2, "50 eV": 21.2, "70 eV": 23.5, "100 eV": 23.8, "200 eV": 20.1, "500 eV": 12.4, "1000 eV": 7.7}, "its_peak": {"eV": 88, "Å²": 23.9}, "BEB_rate_coefficient_for_Maxwellian_electrons_m³_per_s": {"kT = 2 eV": {"value": 8.1e-16, "with_the_methods'_highest_and_lowest_ionisation_energies": [6.1e-16, 8.1e-16]}, "kT = 3 eV": {"value": 5e-15, "with_the_methods'_highest_and_lowest_ionisation_energies": [4.2e-15, 5e-15]}, "kT = 5 eV": {"value": 2.8e-14, "with_the_methods'_highest_and_lowest_ionisation_energies": [2.6e-14, 2.8e-14]}, "kT = 10 eV": {"value": 1.5e-13, "with_the_methods'_highest_and_lowest_ionisation_energies": [1.4e-13, 1.5e-13]}}, "on_G₀W₀'s_levels": {"G₀W₀_levels_[binding_eV,kinetic_eV,electrons,make-up]": [[7.9, 103.9, 4, "57% Mn 3d, 24% C 2p"], [8.2, 124.9, 2, "73% Mn 3d"], [9.6, 57.3, 4, "68% C 2p, 24% Mn 3d"], [12.9, 36.1, 4, "72% C 2p"], [13.3, 39.8, 2, "86% C 2p"], [13.8, 44.5, 4, "58% C 2p"], [14.4, 51.4, 6, "39% C 2p, 24% O 2p"], [15.0, 33.1, 2, "58% C 2p, 28% H 1s"], [15.1, 53.1, 6, "60% O 2p, 32% C 2p"], [15.4, 52.4, 4, "57% O 2p, 34% C 2p"], [15.7, 46.3, 2, "48% O 2p, 43% C 2p"], [16.0, 50.5, 2, "40% O 2p, 35% C 2p"], [17.3, 34.4, 2, "60% C 2p, 21% H 1s"], [18.2, 54.9, 2, "32% O 2p, 24% C 2p"], [18.2, 68.8, 2, "50% O 2p"], [18.3, 50.3, 2, "31% C 2p, 23% O 2p"], [18.6, 38.5, 2, "49% C 2p, 24% C 2s"], [18.8, 56.2, 2, "30% C 2s, 28% O 2p"], [21.9, 40.4, 2, "46% C 2s, 29% C 2p"], [22.9, 42.3, 2, "54% C 2s, 30% C 2p"], [24.4, 39.4, 2, "57% C 2s, 24% C 2p"], [27.6, 39.3, 2, "63% C 2s, 25% C 2p"], [34.1, 78.3, 6, "57% O 2s"], [58.1, 92.8, 6, "98% Mn 3p", "DFT's"], [90.7, 50.7, 2, "94% Mn 3s", "DFT's"], [281.1, 435.4, 18, "99% C 1s", "DFT's"], [524.7, 793.7, 6, "100% O 1s", "DFT's"]], "BEB_cross_section_Å²": {"8 eV": 0.0235, "10 eV": 0.626, "12 eV": 1.56, "15 eV": 3.37, "20 eV": 8.6, "30 eV": 17.0, "50 eV": 24.7, "70 eV": 27.0, "100 eV": 27.1, "200 eV": 22.7, "500 eV": 13.9, "1000 eV": 8.6}, "its_peak": {"eV": 85, "Å²": 27.3}, "BEB_rate_coefficient_for_Maxwellian_electrons_m³_per_s": {"kT = 2 eV": 8.6e-16, "kT = 3 eV": 5.6e-15, "kT = 5 eV": 3.3e-14, "kT = 10 eV": 1.7e-13}, "agreement": "Its first level, at 7.87 eV, is 2% above ωB97M-V's vertical ionisation energy. Its peak is 14% above that on Hartree–Fock's levels, and its rate at kT = 3 eV is 13% above theirs."}, "in_ωB97M-V": {"dipole_moment_D": 3.15, "mean_polarisability_Å³": 19.7}, "atoms_in_ωB97X-D3(BJ)_Å": "Mn 0.000 0.000 0.000; C 2.008 -0.715 -0.082; C 1.409 -0.888 -1.361; C 1.273 -2.185 -2.107; C 1.014 0.400 -1.833; C 1.396 1.367 -0.851; C 2.005 0.684 0.229; H 2.416 -1.512 0.540; H 2.170 -2.359 -2.724; H 0.400 -2.173 -2.775; H 1.166 -3.033 -1.416; H 0.533 0.606 -2.788; H 1.233 2.443 -0.916; H 2.398 1.141 1.137; C -1.150 -1.327 -0.386; O -1.850 -2.192 -0.667; C -1.286 1.257 -0.089; O -2.077 2.082 -0.174; C -0.188 -0.224 1.776; O -0.257 -0.370 2.912", "notes_on_the_results": {"doubts": ["The double hybrid lies 0.66 eV outside the other functionals' range for the vertical ionisation energy. Either side may be wrong, as where one determinant describes a species badly."]}, "run_times": ["ωB97X-D3(BJ) relaxations of a neutral species, with its vibrations, and its single points in four functionals and with spin–orbit coupling, and its ions at that structure, its Hartree–Fock orbitals and its dipole in small fields, in PySCF (20 atoms): 1,436 s on 16 vCPUs (AMD EPYC).", "ωB97X-D3(BJ) single points of a neutral and its cation, with the neutral's Hartree–Fock orbitals and G0W0 levels, in PySCF (20 atoms): 385 s on 16 vCPUs (Intel Xeon)."]}